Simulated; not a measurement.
{"formula": "Mg3Ir", "space_group": "P6_3cm", "property": "surface energy and work function", "of": {"face": "(0 0 0 1)", "terminations": ["3 Mg, with Mg at 0.85 Å beneath it as cut", "3 Mg, with 2 Mg at 1.04 Å beneath it as cut"]}, "method": {"name": "r²SCAN on a slab", "program": "dft", "known_error": "In our r²SCAN tests, work functions were 0.2 eV too low on average and up to 0.7 (37 faces of 16 crystals), and five elements' mean surface energies within 21% of measurement; compounds' are untested."}, "notes": ["The surface stress is rough: in our test on one face of a metal, it went from 0.8 to 1.9 N/m with the mesh and the thickness.", "The cut breaks 33.7 Mg–Mg (2.95 to 3.42 Å) and 11.2 Mg–Ir (2.72 to 2.73 Å) bonds per nm², for the two new faces together.", "The slab's two sides differ, so its energy and stress are their means, and any pair of numbers is in the order of the terminations.", "The slab is bare and stoichiometric. A learned potential (PET-OMat) chose its cut and starting positions, from which r²SCAN relaxed it, with its middle held. A reconstruction may have been missed, and no other thickness was tried.", "The values leave out spin–orbit coupling."], "structure": {"cell": {"a": 7.856, "c": 8.204}, "sites": [["Mg", "2a", 0, 0, 0], ["Mg", "4b", "1/3", "2/3", 0.1095], ["Mg", "6c", 0.2872, 0, 0.2368], ["Mg", "6c", 0.3714, 0, 0.8961], ["Ir", "6c", 0.3282, 0, 0.567]], "relaxed_in": "r²SCAN", "starting_structure": "a calculated one from the Materials Project", "slab": {"atoms": 48, "thickness_A": 16.4, "surface_cell": {"a": 7.86, "b": 7.86, "gamma": 120.0}}}, "values": {"mean_surface_energy_J_per_m2": 1.01, "work_function_eV": [3.29, 3.3], "mean_tensile_surface_stress_averaged_over_directions_N_per_m": 1.8, "outer_atoms_move_out_from_slab_middle_A": [{"Mg": -0.1}, {"Mg": -0.03}]}, "ground_state": {"method": "r²SCAN", "program": "dft", "energy_above_hull_meV_per_atom": 0, "magnetic_order": "none"}, "run_times": {"this_property": ["The learned potential PET-OMat, first guess at the structure, which DFT may not use (24 atoms): 11 s on 4 vCPUs (AMD EPYC).", "The learned potential PET-OMat, screening and relaxations of candidate slabs, 4 runs: from 97 s (at most 112 atoms, 1 face) to 7.2 min (at most 112 atoms, 9 faces) on 16 vCPUs (AMD EPYC), summing to 13 min.", "r²SCAN relaxation in a fixed cell, 4 runs (cell with vacuum): from 36 s (48 atoms, 25 k-points, 4 steps) to 5.1 min (96 atoms, 12 k-points, 5 steps) on 16 vCPUs (AMD EPYC), summing to 7.7 min.", "r²SCAN single point, 8 runs: from 25 s (24 atoms, 392 k-points) to 3.2 min (96 atoms, 20 k-points, cell with vacuum) on 16 vCPUs (AMD EPYC), summing to 12 min.", "Together these used 8.9 vCPU-hours.", "These runs were for 4 cuts of its faces together."]}}